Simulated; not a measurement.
{"formula": "K2LiNp3S8", "space_group": "P1", "property": "magnetic ground state among collinear orders", "method": {"name": "r²SCAN+rVV10", "program": "dft", "known_error": "On compounds of Ce, Yb and the actinides in our tests, it told rightly whether a magnet has a net moment or is an antiferromagnet in 29 of 41, and gave moments to 30 of 43 that have no magnetic order."}, "notes": ["The moments are spins alone, and a site's is that within a sphere whose radius is about 0.4 of its atom's shortest bond.", "A label such as Np1 counts that element's sites, in the structure's order.", "The values with spin–orbit coupling rest on a further run, with no atom moved and the spins started along c. All the others leave it out. A small change in an actinide's spin doesn't show that the coupling matters little.", "A partly filled 5f shell has several states in r²SCAN, and a calculation can end in one that is up to 0.1 eV per atom above the lowest, with another gap and another ranking of the magnetic orders. An order of the 5f electrons can distort a crystal far more here than it really does: in our tests it strained a cubic one by 3.5%.", "The moments on neptunium are the spins alone, without the orbital moment, which opposes the spin and is usually as large or larger. The real moments on neptunium, and their order, may be quite different, or they may vanish.", "r²SCAN puts the filled 5f levels of neptunium too high and the empty ones too low, so the real gap may be much wider than r²SCAN's."], "caution": "Some of these results are doubtful; see the notes after them.", "values": {"magnetic_order": "ferromagnetic", "kind_of_order_is_decided_in_this_method": false, "net_moment_μB_per_formula_unit": 8.0, "magnetisation_T": 0.22, "site_moments_μB": {"Np1": 2.9, "Np2": 2.47, "Np3": 2.9, "S5": -0.08, "S8": -0.09, "S7": -0.13, "S3": -0.09, "S4": -0.13, "S6": -0.14, "S2": -0.1, "S1": -0.14}, "with_spin_orbit": {"sizes_of_spin_moments_μB": {"Np": {"from": 2.28, "to": 2.74}}, "net_spin_moment_μB_per_formula_unit": 7.62}, "without_it_on_the_same_k_points": {"sizes_of_spin_moments_μB": {"Np": {"from": 2.47, "to": 2.9}}, "net_spin_moment_μB_per_formula_unit": 8.0}, "list_of_orders_from_another_structure_or_filling": [{"order": "parallel spins", "energy_meV_per_magnetic_atom": 0}, {"order": "spins opposed in none of the Np–Np pairs at 3.92 Å, none at 4.00 Å and all at 8.02 Å", "energy_meV_per_magnetic_atom": 0.6}, {"order": "spins opposed in none of the Np–Np pairs at 3.92 Å, 2/3 at 4.00 Å and 1/3 at 8.02 Å", "energy_meV_per_magnetic_atom": 15.8}, {"order": "spins opposed in 2/3 of the Np–Np pairs at 3.92 Å, none at 4.00 Å and 1/3 at 8.02 Å", "energy_meV_per_magnetic_atom": 16.7}]}, "structure": {"cell": {"a": 7.955, "b": 7.962, "c": 8.722, "alpha": 94.12, "beta": 112.56, "gamma": 119.69}, "sites": [["K", "1a", 0, 0, 0], ["K", "1a", 0.2662, 0.6669, 0.9415], ["Li", "1a", 0.2934, 0.1796, 0.4862], ["Np", "1a", 0.2568, 0.6674, 0.4394], ["Np", "1a", 0.7578, 0.6676, 0.4346], ["Np", "1a", 0.7618, 0.1735, 0.4377], ["S", "1a", 0.1848, 0.8843, 0.6283], ["S", "1a", 0.201, 0.4036, 0.6165], ["S", "1a", 0.3217, 0.9368, 0.267], ["S", "1a", 0.3295, 0.4546, 0.2505], ["S", "1a", 0.7049, 0.9059, 0.6211], ["S", "1a", 0.7329, 0.431, 0.627], ["S", "1a", 0.7889, 0.9124, 0.2496], ["S", "1a", 0.8083, 0.4318, 0.2466]], "relaxed_in": "r²SCAN+rVV10", "starting_structure": "a calculated one from the Alexandria database"}, "ground_state": {"method": "r²SCAN+rVV10", "program": "dft", "energy_above_hull_meV_per_atom": 106}, "notes_on_the_results": {"notes": ["By their coarse meshes of k-points, the list's energies can be several meV off.", "The runs in the list of orders had another structure, spin state or filling of the orbitals than the ground state, so their energies don't measure the coupling of its spins.", "The crystal's relaxation began in space group R3m with 14 atoms in the primitive cell, and didn't keep that symmetry.", "The magnetic order is undecided, since an order that lay near or below parallel spins in rougher runs has no final run on this structure. The values are for the lowest that has one.", "This is the lowest state found from seven collinear starts. The list's distances and energies, per Np, are from rougher runs with fewer k-points, on the structure to which parallel spins first relaxed. With the full k-points, the best other state (spins opposed in 2/3 of the pairs at 3.92 Å, 2/3 at 4.00 Å and 1/3 at 8.02 Å) lies 38 meV per Np higher. Relaxing the crystal in its magnetic order failed or led to another order, so its structure is not its own minimum. The list leaves out further states, from +23 up.", "Parallel spins gain 61 meV per Np by a distortion that changes the crystal's symmetry, to which an opposed order led. Much of that gain may come from another filling of the f orbitals, and not from the atoms' moves.", "Another order, which lay 0.6 meV per Np above parallel spins in the rougher runs, has no final run on this state's structure. So their lead may be smaller."]}}